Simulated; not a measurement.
{"formula": "Hf3MnFe2", "space_group": "P4/mmm", "property": "Bader charges", "method": {"name": "r²SCAN, with Bader's analysis of the density", "program": "our DFT code", "known_error": "In our tests on over 100 crystals, our DFT code's and VASP's mean charges of an element differed by 0.01 e in the median, and by about 0.3 e at most, in perchlorates, where our DFT code's match a calculation with all the electrons."}, "notes": ["Sites are numbered by element in the order of the structure's list, and are given only where an element's atoms differ by 0.05 e or more.", "A Bader charge is not an oxidation state: in a salt it's usually smaller, and in an alloy it also counts how the atoms share the space.", "Our own script averages the atoms' charges, and gives any maximum of the density on a bond between two like atoms of a non-metal or metalloid to those atoms.", "Electrons between the atoms, as in an electride, count as an atom's unless the density has a maximum there.", "The values leave out spin–orbit coupling.", "The remaining notes are on the crystal's structure and ground state.", "r²SCAN puts the magnetic metals Cr, Fe and Co too low in energy beside many of their compounds, so one that has been made can seem unstable, most of all where that element is among its competing phases.", "r²SCAN can give a metal moments that are too large, or that the real one lacks, and can choose the wrong order."], "caution": "The crystal's structure or ground state is in some doubt; see the notes after the results.", "values": {"mean_charges_e": {"Hf": 1.15, "Mn": -0.9, "Fe": -1.28}, "charges_of_unlike_sites_e": {"Hf1": 1.25, "Hf2": 1.1}, "mean_basin_volumes_Å3": {"Hf": 14.7, "Mn": 17.8, "Fe": 17.2}}, "structure": {"cell": {"a": 3.171, "c": 9.566}, "sites": [["Hf", "1a", 0, 0, 0], ["Hf", "2g", 0, 0, 0.3225], ["Mn", "1d", 0.5, 0.5, 0.5], ["Fe", "2h", 0.5, 0.5, 0.1631]], "relaxed_in": "r²SCAN", "starting_structure": "a calculated one from the Alexandria database"}, "ground_state": {"method": "r²SCAN", "program": "our DFT code", "energy_above_hull_meV_per_atom": 86, "magnetic_order": "antiferromagnetic"}, "notes_on_the_results": {"notes": ["The remaining notes are on the crystal's structure and ground state.", "Against the structure on which the magnetic orders were first compared, the lowest one's relaxation strains the crystal by up to 2.0% and shifts atoms by up to 0.04 Å."]}, "run_times": {"this_property": ["Our DFT code, r²SCAN single point with Bader charges (12 atoms, 484 k-points, spin-polarised): 32 s on 16 vCPUs (AMD EPYC)."]}}